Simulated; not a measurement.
{"formula": "Nb6Fe7", "space_group": "R-3m", "property": "altermagnetism and spin splitting", "method": {"name": "r²SCAN", "program": "dft", "known_error": "Its classing of a given order agreed with a second analysis for all 137 antiferromagnets in our tests, so it is as sure as the calculated order and structure."}, "notes": ["The remaining notes are on the crystal's structure and ground state.", "r²SCAN can give a metal moments that are too large, or that the real one lacks, and can choose the wrong order."], "values": {"is_altermagnet": false, "largest_spin_moment_within_a_sphere_μB": 2.72}, "structure": {"cell": {"a": 4.924, "c": 26.894}, "sites": [["Nb", "6c", 0, 0, 0.1683], ["Nb", "6c", 0, 0, 0.3491], ["Nb", "6c", 0, 0, 0.4528], ["Fe", "3a", 0, 0, 0], ["Fe", "18h", 0.1673, 0.8327, 0.9252]], "relaxed_in": "r²SCAN", "starting_structure": "a calculated one from the Materials Project"}, "ground_state": {"method": "r²SCAN", "program": "dft", "energy_above_hull_meV_per_atom": 0, "magnetic_order": "antiferromagnetic"}, "notes_on_the_results": {"notes": ["In the calculated order, spins are parallel out to 4.27 Å, and opposed in 1/10 of the Fe2–Fe2 pairs at 4.93 Å and in none at 5.50 Å. An element's sites are numbered as they come in the structure. The real crystal's pattern can be another.", "It isn't an altermagnet, since a translation takes one spin's atoms to the other's, which makes the two spins' bands the same at every k-point. None of the orders that were searched is one."]}}